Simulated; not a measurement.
{"fragment": "CH3CHI", "formula": "C2H4I", "covered_by": "CH2CHCHCH2*, 2 in the cell, or 2.0 a nm²", "face": "Ru(0001)", "about": "Part of a network of reactions for the thermal atomic layer deposition of Ru on itself. The slab was cut from the crystal at rev-vdW-DF2's lattice (a = 2.711, c = 4.276 Å), and is 6.4 Å thick, with its lowest 50% of atoms held. In rev-vdW-DF2's tests of this slab with Cl, CO and an adatom, a finer k-mesh than the energies' moved an energy of adsorption by up to 0.01 eV (0.5%), a wider cell (where the site was the same) by 0.01 eV (0.6%), and more held layers by 0.07 eV (3.3%), where the percentages are of those energies' mean size.", "method": "Plane-wave PAW DFT in our DFT code. rev-vdW-DF2 made the structures and vibrations, from starts that learned potentials proposed, and r²SCAN+rVV10, optB88-vdW and RPBE are single points on those structures. optB88-vdW is close kin to rev-vdW-DF2, so their agreement shows little. RPBE has no dispersion, so it binds large fragments too weakly, to the slab and to each other. A star marks what is adsorbed. Energies are electronic, with no zero-point energy unless they say so. PET-MAD ran with D3 dispersion. The slab is Ru64, with its lowest 32 atoms held, in a cell of 1.02 nm² by 22.5 Å, with a dipole correction. Its k-mesh is 2×2 shifted for structures and 3×3 shifted for energies, which are extrapolated from a Gaussian smearing of 0.2 eV. Each energy had a search for lower electronic states. rev-vdW-DF2's also tested for a magnet, and the other methods have spin only where it found one. In a bond or a structure the slab's atoms are marked (s) and the layer's (l), and z is from the slab's highest atom under the layer alone. Atoms count as bonded within 1.22 times the sum of their covalent radii plus 0.1 Å, and hollows of different stacking aren't told apart. Wavenumbers are with the slab held still, so by the reduced mass the stretch of a bond to one of its atoms is too low, by up to about half where that atom is much the lighter. The layer is held still too, so the stretch of a heavy atom's bond to one of its light atoms can be several times too low. The layer's copies are spectators, and whatever the equation names is added to them. Every structure has that same count, which stay whole on the slab but are arranged anew, and its energy is taken against the layer alone, as its own search arranged it, which needn't be the lowest way. What is added can squeeze the spectators into the rest of a small cell, which can cost more than on a wide face at this coverage. Only a metal atom that is added, bare or in a complex, may bond to spectators, and not if one of its ligands is their like. Any other bond to one counts as another species, and so as another step. Whether such a layer would form, or last at a process's temperature, isn't tested here.", "the_layer_alone_in_rev-vdW-DF2": {"copies_by_their_bonds": {"C to 1 Ru (×2); C to 2 Ru; C to 3 Ru": 2}}, "known_errors": ["Against 9 binding energies of H, O and small molecules on Ru, Rh and Ir, derived from measurements, the mean absolute error was 0.33 eV (29% of the mean size) in rev-vdW-DF2, 0.49 (43%) in r²SCAN+rVV10, 0.33 (29%) in optB88-vdW and 0.29 (25%) in RPBE. In rev-vdW-DF2, all of them were too strong. RPBE's error is mostly that of NH₃ and two alkanes, which it binds too weakly or not at all. In rev-vdW-DF2, 7 differences between them of over 0.2 eV (0.61 on average) were 25% off, and 100% had the right sign. So rev-vdW-DF2 missed our pass mark (0.2 eV and 25%, with differences under 50% off and 85% right in sign). Trends between faces are barely tested. No measured case had a halogen, a precursor or a large ligand, or was on Mo or a compound.", "That check is of clean faces. Among spectators only two values were checked, water's binding among O on Ru and CO's barrier to burning among O on Rh (with 0.44 of a layer, against the measured 0.5), and the mean absolute error was 0.18 eV (20% of the mean size) in rev-vdW-DF2, 0.33 (37%) in r²SCAN+rVV10, 0.18 (21%) in optB88-vdW and 0.27 (30%) in RPBE. These are too few for a pass.", "A lower arrangement may exist. A fragment that is no step's reactant has seldom had such a start.", "Of 161 random states and tops on covered faces, a search twice as long from another seed found one lower by over 0.1 eV for 29 (18%), by 1.12 eV at most, and only a higher one for 25. It found one for 1 of the 2 that had none.", "In 14 random cases with no spin in the narrower cells, VASP's r²SCAN+rVV10 gave the saddles' heights over their two ends within 0.008 eV of this program's on average (1.0% of their mean size), and 0.04 eV at worst."], "search": "The learned potential PET-MAD relaxed 72 starts, and then 32 changes to the lowest. Some were set aside, as it broke up (33 starts); a spectator broke up (1 start); it bonded to a spectator (1 start). Another learned potential relaxed the lowest again. DFT relaxed 5 of the proposed structures.", "reaction": "2 CH4(g) + HI(g) → CH3CHI* + 2.5 H2(g)", "its_energy_eV": {"covered": {"rev-vdW-DF2": 2.02, "r²SCAN+rVV10": 2.17, "optB88-vdW": 1.91, "RPBE": 3.35, "range": "1.44 eV, 61% of their mean size (0.26 eV without RPBE)", "signs": "agree"}, "clean": {"rev-vdW-DF2": 1.88, "r²SCAN+rVV10": 1.93, "optB88-vdW": 2.0, "RPBE": 3.33}}, "rise_from_the_clean_face_eV": {"rev-vdW-DF2": 0.14, "r²SCAN+rVV10": 0.24, "optB88-vdW": -0.09, "RPBE": 0.02, "range": "0.33 eV, 269% of their mean size (0.33 eV without RPBE)", "signs": "differ"}, "in_rev-vdW-DF2": {"bonded": "H to 1 Ru; I to 2 Ru", "bonded_on_the_clean_face": "C to 1 Ru; H to 1 Ru (×2); I to 3 Ru", "bonds_to_the_slab_Å": {"H4–Ru(s)": [2.0], "I7–Ru(s)": [2.7, 2.99]}, "own_bonds_Å": {"C1–H2": 1.1, "C1–H3": 1.1, "C1–H4": 1.21, "C1–C5": 1.44, "C5–H6": 1.1, "C5–I7": 2.15}, "bader_charge_e": -0.13, "bader_charges_e": {"C1": -0.0, "H2": 0.02, "H3": 0.03, "H4": -0.03, "C5": -0.32, "H6": 0.02, "I7": 0.15}, "work_function_eV": {"the_layer_alone": 3.98, "with_it": 4.06}, "wavenumbers_cm-1": "45 50 86 103 158 200 272 382 399 595 888 930 1059 1151 1169 1277 1388 1814 2933 2991 3028", "to_the_nearest_spectators_Å": ["I7–H(l) 3.05", "I7–H(l) 3.07"], "structure_Å": "C1 0.00 0.00 3.07; H2 1.05 0.30 2.93; H3 -0.54 0.77 3.64; H4 -0.43 0.12 1.94; C5 -0.20 -1.32 3.61; H6 -1.20 -1.63 3.94; I7 0.68 -2.89 2.43; Ru(s) -0.28 0.43 -0.03; Ru(s) -0.26 -4.26 -0.05; Ru(s) 1.10 -1.90 -0.04; H(l) -2.32 -2.36 2.23; H(l) 0.85 -5.95 2.64"}, "doubts": ["Some of these results are doubtful; see the notes after them."], "notes_on_the_results": {"doubts": ["In rev-vdW-DF2 1 of 5 starts of CH3CHI* didn't stay as they were. The lowest of those became CH3CH* + I*, 2.28 eV below the given state, which may be short-lived.", "In rev-vdW-DF2 1 of 3 starts of CH3CHI* on the clean face didn't stay as they were. The lowest of those became CH3CH* + I*, 3.35 eV below the given state, which may be short-lived."]}, "run_times": ["a search for a fragment's layers with the learned potential PET-MAD (124 atoms): 1,649 s on 16 vCPUs (AMD EPYC).", "anneals by molecular dynamics, and relaxations with a learned potential, and not DFT (84 atoms): 85 s on one shared H100.", "relaxations with a learned potential, and not DFT, 2 runs (84 to 91 atoms): 1 to 3 s each on one shared H100.", "rev-vdW-DF2 relaxation of a slab in our DFT code, 9 runs (84 to 91 atoms): 66 to 342 s each on 16 vCPUs (AMD EPYC, Intel Xeon).", "rev-vdW-DF2 single point on a slab in our DFT code, with a search for lower electronic states, 5 runs (84 to 91 atoms): 41 to 842 s each on 16 vCPUs (AMD EPYC, Intel Xeon).", "a search for a fragment's poses with the learned potential PET-MAD (71 atoms): 706 s on 16 vCPUs (AMD EPYC).", "a search for a fragment's poses among spectators with the learned potential PET-MAD (91 atoms): 541 s on 16 vCPUs (AMD EPYC).", "r²SCAN+rVV10 single point on a slab in our DFT code, with a search for lower electronic states, 2 runs (84 to 91 atoms): 284 to 312 s each on 16 vCPUs (Intel Xeon).", "optB88-vdW single point on a slab in our DFT code, with a search for lower electronic states, 2 runs (84 to 91 atoms): 68 to 76 s each on 16 vCPUs (AMD EPYC).", "RPBE single point on a slab in our DFT code, with a search for lower electronic states, 2 runs (84 to 91 atoms): 63 to 71 s each on 16 vCPUs (AMD EPYC, Intel Xeon).", "rev-vdW-DF2 force constants of an adsorbate by finite differences in our DFT code, 2 runs (91 atoms): 308 to 476 s each on 16 vCPUs (AMD EPYC)."]}